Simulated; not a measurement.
{"formula": "Nb2CrRh9", "space_group": "P4/mmm", "property": "magnetocrystalline anisotropy and orbital moments", "method": {"name": "r²SCAN with spin–orbit coupling, in the projected form, by second variation, summed by tetrahedra", "program": "dft", "known_error": "On 20 ferromagnetic metals in our tests, given their measured structures and orders, it had the measured easy direction for 16 and the anisotropy constant within a factor of two for 10, but another order can reverse its sign. r²SCAN has no unique form for spins that can tilt. On 60 random magnets with small cells, in the DFT code but with smearing, older PAW data and coarser k-meshes, the spin–orbit part in its multicollinear form, which we trust less, differed from the projected form's by a median of 21%, and had the other sign for 6. In the projected form, second variation came within 10% of self-consistent runs for 56 of the 58 of those that had both."}, "notes": ["The anisotropy is for 0 K, and includes the dipolar energy. We haven't tested the orbital moments against measurements.", "An element's sites are numbered as they come in the structure.", "The remaining notes are on the crystal's structure and ground state.", "r²SCAN puts the magnetic metals Cr, Fe and Co too low in energy beside many of their compounds, so one that has been made can seem unstable, most of all where that element is among its competing phases.", "r²SCAN can give a metal moments that are too large, or that the real one lacks, and can choose the wrong order."], "caution": "The crystal's structure or ground state is in some doubt; see the notes after the results.", "values": {"anisotropy_constant_MJ_per_m3": -0.012, "anisotropy_energy_meV_per_magnetic_atom": -0.013, "easy_plane_at_right_angles_to": "c", "direction_is_clear_of_the_k_point_error": false, "orbital_moments_μB": {"spins along c": {"Cr": 0.0, "Rh1": 0.034, "Rh3": 0.004, "Rh4": 0.019}, "spins along [110]": {"Cr": -0.011, "Rh1": 0.029, "Rh3": 0.005, "Rh4": 0.02}}}, "structure": {"cell": {"a": 3.843, "c": 11.512}, "sites": [["Nb", "2g", 0, 0, 0.3301], ["Cr", "1a", 0, 0, 0], ["Rh", "1c", 0.5, 0.5, 0], ["Rh", "2e", 0, 0.5, 0.5], ["Rh", "2h", 0.5, 0.5, 0.3321], ["Rh", "4i", 0, 0.5, 0.163]], "relaxed_in": "r²SCAN", "starting_structure": "a calculated one from the Alexandria database"}, "ground_state": {"method": "r²SCAN", "program": "dft", "energy_above_hull_meV_per_atom": 24, "magnetic_order": "antiferromagnetic", "kind_of_order_is_decided_in_this_method": false}, "notes_on_the_results": {"notes": ["In the calculated order, spins are parallel out to 10.87 Å, and opposed in all of the Cr–Cr pairs at 11.51 Å and in none at 11.53 Å. The real crystal's pattern can be another.", "Spin–orbit coupling is added to the collinear state by second variation. In r²SCAN the spin moments within atomic spheres are Cr ±2.67, Rh1 ±0.25, Rh3 ±0.07, Rh4 ±0.17 μB.", "The spins come out lying in the plane at right angles to c. Along c they cost 0.0127 meV per magnetic atom more, so K = −0.0120 MJ/m³, to within about 0.0304 from the k-points and how they are summed. K is too near its error, so which direction is easier isn't settled.", "In meV per magnetic atom, the energy along [110] less that along c is made of +0.080 from spin–orbit coupling in second variation with smearing, −0.065 from removing the smearing and −0.028 from the dipolar fields between the atoms (without a sample's shape). Half the change in each element's spin–orbit energy is Nb −0.001, Cr −0.093, Rh +0.167. That splits what two elements cause together equally between them, and would add up to the first part if second order were exact. The shares leave out what removing the smearing adds, so they are at best a rough guide to which element causes the anisotropy.", "Orbital moments are means over a site's atoms, projected on orthogonalised (Löwdin) atomic orbitals, in second variation, and positive where parallel to the atom's spin.", "The dipolar part is summed over the spin density of the run without spin–orbit coupling. It leaves out each atom's field on itself, taking an atom to be all the points that lie nearest to it. With touching spheres as the atoms, it would be −0.0282 meV per magnetic atom, in place of −0.0281.", "In its projected form, r²SCAN sees the spin density only along the direction that is being tested, so a tilt of the spins away from that direction has no exchange field.", "The finest k-mesh has 1,296 points. The directions' energies are summed on it by tetrahedra, which have no smearing but converge more slowly with the k-mesh. The density, the spin and orbital moments and the elements' shares have a Gaussian smearing of 0.1 eV. The PAW data and the cutoff, of 528 eV, are the defaults of the DFT code.", "The remaining notes are on the crystal's structure and ground state.", "The magnetic order is undecided, since the lowest states are too close to rank with confidence."]}, "run_times": {"this_property": ["r²SCAN single point (24 atoms, 162 k-points, spin-polarised): 31 s on 16 vCPUs (Intel Xeon).", "NumPy and SciPy, dipolar sum over the spin density: 10 s on 16 vCPUs (Intel Xeon).", "r²SCAN single point with force-theorem magnetic anisotropy, continued from the converged state, 2 runs (24 atoms, 162 k-points, spin-polarised): 97 s and 5.6 min (1,296-point k-mesh for the non-self-consistent bands) on 16 vCPUs (Intel Xeon).", "Together these used 2.1 vCPU-hours."]}}